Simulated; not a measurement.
{"formula": "Nb2MoO8", "space_group": "P1", "property": "point defect", "of": {"defect": "interstitial O"}, "method": {"name": "HSE06 supercell at one k-point, with the atoms held where r²SCAN left them after a search in PBEsol, and corrected for its size", "program": "VASP 6.6.1, with our DFT code for the band gap and the permittivities, and pydefect 0.10.1 for the correction"}, "notes": ["Charges from +4 to −2 were calculated, in a supercell of 88 atoms whose images lie 11.1 Å apart. There, at one mean-value k-point, away from Γ, VASP relaxed 23 defect structures with PBEsol, and then, with r²SCAN, the best at each charge that the defect held. A relaxation stops, often at its first step in the second functional, once it is predicted to gain under 4 meV more in the first or 8 meV in the second, and that gain is counted. One that runs out of steps may have up to 50 meV left. The size correction (after Kumagai and Oba) uses a static permittivity of 11 to 36 by axis.", "Each charge's spin was chosen at a k-point that splits degenerate levels, and in PBEsol unless another came close there, so a higher one may be the true one. Only its likeliest places were calculated, so a lower one may have been missed. Only the nearest neighbours are listed, so longer bonds may be left out.", "In such a compound of Mo and Nb, HSE06's gap may be too wide as well as too narrow, and the levels' depths err with it.", "The remaining notes are on the crystal's structure and ground state.", "The gap in r²SCAN is typically 20 to 30% too narrow, by our tests."], "caution": "Some of these results are doubtful; see the notes after them.", "values": {"host_band_gap_eV": 3.29, "stable_charges": null, "transition_levels": [{"charges": "+3/+1", "above_valence_band_eV": null, "below_conduction_band_eV": null}, {"charges": "+1/0", "above_valence_band_eV": 2.02, "below_conduction_band_eV": 1.27}, {"charges": "0/-2", "above_valence_band_eV": 2.3, "below_conduction_band_eV": 1.0}]}, "structure": {"cell": {"a": 3.855, "b": 3.982, "c": 10.274, "alpha": 89.59, "beta": 79.19, "gamma": 89.85}, "sites": [["Nb", "1a", 0, 0, 0], ["Nb", "1a", 0.3686, 0.1323, 0.2625], ["Mo", "1a", 0.2764, 0.1532, 0.6317], ["O", "1a", 0.1059, 0.0658, 0.8135], ["O", "1a", 0.238, 0.5828, 0.6315], ["O", "1a", 0.2877, 0.0742, 0.4492], ["O", "1a", 0.3681, 0.5784, 0.2603], ["O", "1a", 0.4761, 0.0607, 0.0486], ["O", "1a", 0.7226, 0.0939, 0.6315], ["O", "1a", 0.8936, 0.072, 0.2135], ["O", "1a", 0.9983, 0.5542, 0.0014]], "relaxed_in": "r²SCAN", "starting_structure": "a calculated one from the Alexandria database"}, "ground_state": {"method": "r²SCAN", "program": "our DFT code", "energy_above_hull_meV_per_atom": 14, "magnetic_order": "none"}, "notes_on_the_results": {"notes": ["VASP then ran HSE06 on seven of the defect's structures and on the perfect cell, with the atoms held. Those are the states that were stable in r²SCAN or might become so, and the hybrid hasn't tested any other charge. The valence-band top is the perfect cell's highest level, moved by r²SCAN's step from its k-point to the true top, and the gap of 3.3 eV is HSE06's by our DFT code.", "The study in r²SCAN has these doubts. The closed shell at a charge of +2 came out unstable beside a stable open one, from whose structure it wasn't started. So a lower form or spin of it may have been missed, and its energy and levels aren't settled. That charge may be the lowest in mid-gap, so the energy there isn't settled. The hybrid ran only on its structures, so a level beside a charge of +2 isn't settled here either.", "As the Fermi level rises through the gap, the defect's charge seems to go from +3 to +1, then 0, then −2. (+3/+1) isn't settled, and came out 1.05 eV above the valence-band top and 2.24 eV below the conduction-band bottom. It takes more than one electron at once (negative U), and there the charge +2 lies 0.16 eV higher. (+1/0) lies 2.02 eV above the valence-band top and 1.27 eV below the conduction-band bottom. (0/−2) lies 2.30 eV above the valence-band top and 1.00 eV below the conduction-band bottom. It takes more than one electron at once (negative U), and there the charge −1 lies 0.56 eV higher.", "Counting from the valence-band top, the study from r²SCAN's energies, in the same gap, has (+4/+3) at 0.04 eV; (+3/+1) at 1.05 eV; (+1/0) at 1.95 eV; (0/−2) at 2.07 eV. Not all of that study's levels are settled.", "At a charge of −2, it has 2 Nb at 1.96 to 2.01 Å and 1 O at 2.31 Å. At a charge of 0, it has 1 O at 1.49 Å. At a charge of +1, with one unpaired electron and 93% of the atoms' spin on two O, it has 1 O at 1.34 Å. At a charge of +3, with one unpaired electron and 91% of the atoms' spin on three O, it has 2 O at 1.35 to 1.39 Å, and 2 O atoms have moved 0.8 to 0.9 Å towards it.", "At a charge of +3, HSE06 leaves a force of 1.7 eV/Å, net of any in the perfect cell, on an atom, so that state might gain up to some tenths of an eV by relaxing."], "on_the_method": {"known_error": "This sort of defect wasn't checked systematically, but donors' levels deeper than 0.1 eV were 0.3 eV from measured ones on average, and anion vacancies' 0.5 eV."}}, "run_times": {"this_property": ["Our DFT code, r²SCAN single point (11 atoms, 60 k-points): 9 s on 4 vCPUs (AMD EPYC).", "Our DFT code, HSE06 single point with band energies (11 atoms, 60 k-points, bands at 4 k-points): 82 s on 16 vCPUs (AMD EPYC).", "Our DFT code, r²SCAN single point with band energies (11 atoms, 128 k-points, bands at 4 k-points): 18 s on 4 vCPUs (AMD EPYC).", "Our DFT code, r²SCAN DFPT Γ-point phonons, permittivity and Born charges with their ground state (11 atoms, 112 k-points, further k-points of its own for the field's response): 43 s on 16 vCPUs (AMD EPYC).", "pydefect, finite-size charge corrections, 30 runs: 2 to 3 s each on 4 vCPUs, summing to 79 s.", "Its runs, timed or not, include those on the perfect crystal, and the semilocal search for the defect's structures."]}}